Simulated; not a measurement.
{"formula": "Fe2AlSi", "space_group": "P4/mmm", "property": "electric field gradients and quadrupole couplings", "method": {"name": "r²SCAN", "program": "dft", "known_error": "In our tests on 74 crystals, none a known magnet or with a U, 83 quadrupole couplings lay typically 10% from the measured ones, but small ones can be far off, and in four salts with nearly degenerate d orbitals Fe's Mössbauer splittings were mostly 1.6 to 3 times too large."}, "notes": ["The gradients are for atoms at rest. Vzz is the tensor's principal value of largest size. A coupling is the size of eQVzz/h, for the isotope's tabulated quadrupole moment Q (Stone, IAEA, INDC(NDS)-0833, 2021).", "The gradients are those of the magnetic state, whose order, uneven filling of the orbitals or slight distortion can give a site a gradient or an asymmetry that the structure's symmetry forbids. Where it makes a site's atoms differ, the largest is given. An NQR line leaves out the hyperfine field of that order, which would split it.", "The remaining notes are on the crystal's structure and ground state.", "r²SCAN puts the magnetic metals Cr, Fe and Co too low in energy beside many of their compounds, so one that has been made can seem unstable, most of all where that element is among its competing phases."], "caution": "Some of these results are doubtful; see the notes after them.", "values": {"sites": {"Fe": {"Vzz_1e21_V_per_m2": -0.16, "asymmetry": 0.0}, "Al": {"Vzz_1e21_V_per_m2": 0.78, "asymmetry": 0.0, "Vzz_axis": "along c", "isotope": "27Al", "quadrupole_coupling_size_MHz": 2.78, "highest_NQR_line_MHz": 0.834}, "Si": {"Vzz_1e21_V_per_m2": -0.85, "asymmetry": 0.0}}}, "structure": {"cell": {"a": 2.779, "c": 5.578}, "sites": [["Fe", "2g", 0, 0, 0.2659], ["Al", "1c", 0.5, 0.5, 0], ["Si", "1d", 0.5, 0.5, 0.5]], "relaxed_in": "r²SCAN", "starting_structure": "a calculated one from the Alexandria database"}, "ground_state": {"method": "r²SCAN", "program": "dft", "energy_above_hull_meV_per_atom": 28, "magnetic_order": "ferromagnetic", "kind_of_order_is_decided_in_this_method": false}, "notes_on_the_results": {"notes": ["By Löwdin's projections, Al's p orbital along the axis of Vzz holds 0.77 electrons, and the two across it 0.81 each on average. These counts move charge from anions to cations, so they compare only between sites with like neighbours, and to about 0.03 electron. In our tests an imbalance of under 0.2 electron followed the gradient poorly.", "At Fe and Si, a coarser mesh of k-points may change the gradient by up to a quarter, or by 0.04 × 10²¹ V/m² where it is small.", "The remaining notes are on the crystal's structure and ground state.", "The magnetic order is undecided, since the lowest states are too close to rank with confidence. DFT often gives a metal weak moments that the real one lacks, so this one's may not be real."]}, "run_times": {"this_property": ["r²SCAN single point with electric field gradients, 2 runs (4 atoms, spin-polarised): 21 s (8,820 k-points) and 51 s (21,952 k-points) on 16 vCPUs (AMD EPYC).", "r²SCAN single point (4 atoms, 4,624 k-points, spin-polarised): 59 s on 4 vCPUs (AMD EPYC).", "Together these used 23 vCPU-minutes."]}}